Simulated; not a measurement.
{"formula": "BaIrAuBi2", "space_group": "P2_1/m", "property": "Mössbauer parameters", "of": {"nucleus": "193Ir"}, "method": {"name": "r²SCAN+rVV10", "program": "dft", "known_error": "These runs use's own PAW data, which differ from the ground state's."}, "notes": ["Spin–orbit coupling is left out, which can move the gradients at and beside Ir, Au and Bi. In our tests it moved some heavy elements' by next to nothing, and Bi's in Bi₂Se₃ by over half."], "values": {"sites": {"Ir": {"isomer_shift_mm_per_s": -0.18, "quadrupole_splitting_mm_per_s": -0.98, "Vzz_1e21_V_per_m2": -6.27, "asymmetry": 0.26, "Vzz_axis": "along c (towards a neighbouring Bi)"}}}, "structure": {"cell": {"a": 4.957, "b": 4.916, "c": 10.847, "beta": 91.35}, "sites": [["Ba", "2e", 0.2374, 0.25, 0.2462], ["Ir", "2e", 0.2551, 0.25, 0.6112], ["Au", "2e", 0.7947, 0.25, 0.9997], ["Bi", "2e", 0.2872, 0.25, 0.8578], ["Bi", "2e", 0.7495, 0.25, 0.5008]], "relaxed_in": "r²SCAN+rVV10", "starting_structure": "a calculated one from the Open Quantum Materials Database"}, "ground_state": {"method": "r²SCAN+rVV10", "program": "dft", "energy_above_hull_meV_per_atom": 109, "magnetic_order": "none"}, "notes_on_the_results": {"notes": ["The parameters are for atoms at rest. Velocities are for the γ ray of 73 keV. The splitting has the sign of eQVzz, for the ground level's tabulated quadrupole moment Q of +751 mb (Stone, IAEA, INDC(NDS)-0833, 2021).", "By Löwdin's projections in the DFT code, Ir's d orbitals hold 8.26 electrons, and dxy + dx²−y² − (dxz + dyz)/2 − dz² is −0.10, with z along the axis of Vzz. These counts move charge from anions to cations, so they compare only between sites with like neighbours, and to about 0.03 electron. A positive imbalance makes Vzz more positive, but uneven p orbitals, which aren't counted, often outweigh it.", "The isomer shift is against Ir metal, from the density at the nucleus by a straight line that is fitted to the measured shifts of 7 sites. So few sites make the known error itself unsure, and five of them are complex ions, which we calculated in salts of our own choice."]}, "run_times": {"this_property": ["r²SCAN+rVV10 single point with electric field gradients (10 atoms, 1,560 k-points): 67 s on 16 vCPUs (Intel Xeon).", "r²SCAN+rVV10 single point with electric field gradients on a coarser k-mesh as a check (10 atoms, 726 k-points): 1.8 min on 4 vCPUs (Intel Xeon).", "r²SCAN+rVV10 single point (10 atoms, 360 k-points): 40 s on 16 vCPUs (Intel Xeon).", "Together these used 36 vCPU-minutes."]}}